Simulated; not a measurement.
{"formula": "HfCu2Ga3", "space_group": "Cmmm", "property": "Bader charges", "method": {"name": "r²SCAN, with Bader's analysis of the density", "program": "our DFT code", "known_error": "In our tests on over 100 crystals, our DFT code's and VASP's mean charges of an element differed by 0.01 e in the median, and by about 0.3 e at most, in perchlorates, where our DFT code's match a calculation with all the electrons."}, "notes": ["Sites are numbered by element in the order of the structure's list, and are given only where an element's atoms differ by 0.05 e or more.", "A Bader charge is not an oxidation state: in a salt it's usually smaller, and in an alloy it also counts how the atoms share the space.", "Our own script averages the atoms' charges, and gives any maximum of the density on a bond between two like atoms of a non-metal or metalloid to those atoms.", "Electrons between the atoms, as in an electride, count as an atom's unless the density has a maximum there.", "The values leave out spin–orbit coupling."], "structure": {"cell": {"a": 3.883, "b": 11.837, "c": 3.904}, "sites": [["Hf", "2a", 0, 0, 0], ["Cu", "4i", 0, 0.3167, 0], ["Ga", "2c", 0.5, 0, 0.5], ["Ga", "4j", 0, 0.1721, 0.5]], "relaxed_in": "r²SCAN", "starting_structure": "a calculated one from the Alexandria database"}, "values": {"mean_charges_e": {"Hf": 1.37, "Cu": -0.27, "Ga": -0.28}, "charges_of_unlike_sites_e": {"Ga1": -0.48, "Ga2": -0.17}, "mean_basin_volumes_Å3": {"Hf": 14.3, "Cu": 13.7, "Ga": 16.0}}, "ground_state": {"method": "r²SCAN", "program": "our DFT code", "energy_above_hull_meV_per_atom": 85, "magnetic_order": "none"}, "run_times": {"this_property": ["Our DFT code, r²SCAN single point with Bader charges (6 atoms, 972 k-points): 31 s on 4 vCPUs (AMD EPYC)."]}}